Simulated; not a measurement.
{"formula": "Lu2WO6", "space_group": "P2_12_12_1", "property": "point defect", "of": {"defect": "Lu on W's site"}, "method": {"name": "r²SCAN supercell at one k-point, searched from several starting structures in PBEsol, relaxed in VASP, given its energies by single points in our DFT code, corrected for its size, and set against HSE06's band edges", "program": "VASP 6.6.1 for the supercells' structures, with our DFT code for their energies, our DFT code for the band edges and the permittivity, and pydefect 0.10.1 for the correction", "known_error": "This sort of defect wasn't checked systematically, but donors' levels deeper than 0.1 eV were 0.4 eV from measured ones on average, and anion vacancies' 0.6 eV, and localised holes were up to 0.8 eV too deep; formation energies were 0.5 eV off for Schottky and Frenkel pairs, nearly all in halides, and a like calculation of neutral oxygen vacancies was 0.8 eV off. All those tests but the oxygen vacancies' had VASP's energies for the supercells, and not our DFT code's. The cells weren't relaxed again in our DFT code, which would usually change the energies only slightly."}, "notes": ["Charges from +3 to −3 were calculated, in a supercell of 72 atoms whose images lie 10.3 Å apart. There, at one mean-value k-point, away from Γ, VASP relaxed 30 defect structures with PBEsol, and then, with r²SCAN, the best at each charge that the defect held. A relaxation stops, often at its first step in the second functional, once it is predicted to gain under 4 meV more in the first or 8 meV in the second, and that gain is counted. One that runs out of steps may have up to 50 meV left. The size correction (after Kumagai and Oba) uses a static permittivity of 17.1 to 19.3 by axis.", "Only the nearest neighbours are listed, so longer bonds may be left out. In such a compound of W, HSE06's gap may be too wide as well as too narrow, and the levels' depths err with it. The edges' error also passes into the formation energies of charged states, and of those with a shallow or localised carrier.", "The remaining notes are on the crystal's structure and ground state.", "In a wide-gap oxide of Ti, V, Nb, Ta, Mo or W, the gap in r²SCAN is typically 0 to 15% below the measured edge of absorption, by our tests.", "With spin–orbit coupling a gap in r²SCAN is usually too narrow, so it needn't be nearer the real one than the gap without."], "caution": "Some of these results are doubtful; see the notes after them.", "structure": {"cell": {"a": 5.135, "b": 8.94, "c": 9.753}, "sites": [["Lu", "4a", 0.0147, 0.1038, 0.4674], ["Lu", "4a", 0.04, 0.2194, 0.8736], ["W", "4a", 0.0376, 0.4948, 0.3448], ["O", "4a", 0.09, 0.8421, 0.032], ["O", "4a", 0.1778, 0.6381, 0.8182], ["O", "4a", 0.1776, 0.9543, 0.302], ["O", "4a", 0.1975, 0.6412, 0.2345], ["O", "4a", 0.2345, 0.1155, 0.0699], ["O", "4a", 0.2468, 0.5896, 0.4955]], "relaxed_in": "r²SCAN", "starting_structure": "a calculated one from the Alexandria database"}, "values": {"host_band_gap_eV": 4.97, "stable_charges": [-2, -3], "further_charges_may_be_stable": true, "transition_levels": [{"charges": "-2/-3", "above_valence_band_eV": null, "below_conduction_band_eV": null}], "formation_energy_with_fermi_level_at_valence_band_top_eV": {"-2": null, "-3": 11.26}, "formation_energy_with_fermi_level_in_mid_gap_eV": 3.81, "growth_for_these_energies": {"favours_the_defect": "most", "chemical_potentials_from_elements_at_0_K_eV": {"Lu": -8.1, "W": -6.52}, "in_equilibrium_with": ["O₂ gas at 1000 K and 1 bar", "solid Lu₆WO₁₂ from the Materials Project"]}, "opposite_growth": {"chemical_potentials_from_elements_at_0_K_eV": {"Lu": -5.2, "W": 0.0}, "in_equilibrium_with": ["solid WO₂ from the Materials Project"], "adds_to_formation_energy_eV": 3.62}, "unpaired_electrons": {"-2": 1, "-3": 0}}, "ground_state": {"method": "r²SCAN", "program": "our DFT code", "energy_above_hull_meV_per_atom": 25, "magnetic_order": "none"}, "notes_on_the_results": {"notes": ["Aligned by the mean electrostatic potential, HSE06's valence-band top lies 0.78 eV below r²SCAN's, and its conduction-band bottom 0.45 eV above r²SCAN's, whose gap is 3.73 eV with the supercell's settings. These values leave out spin–orbit coupling, which narrows the ground state's gap by 0.15 eV. Unless it is said below, a deep level stays put while those edges move, so its depth changes by that edge's shift.", "The formation energies and levels are from single points in our DFT code with r²SCAN, at the same k-point, on the structures that VASP relaxed: the perfect cell's and the defect's at charges of +3, +2, +1, 0, −1, −2 and −3, and also as the trapped hole distorts it. The elements' energies are our DFT code's too, as the chemical potentials are. The structures, the spins, the orbitals that decide which states count, the band masses and the relaxation that follows a capture are VASP's. So are r²SCAN's own gap and band edges above.", "It isn't known whether the defect can turn positive.", "At a charge of −3, it has 6 O at 2.08 to 2.23 Å, where W had 6 O at 1.84 to 2.01 Å. At a charge of −2 the defect has the localised hole. 46% of its orbital is on one Lu, with 39% in all on two O nearby. The Lu's 6 bonds to O, of 2.08 to 2.23 Å, shorten by between 0.01 and 0.08 Å.", "The following capture's numbers are only for information, and aren't settled, since the energy of one of its two charges isn't. At a charge of −2 the defect can capture an electron from the conduction-band bottom, which frees 2.50 eV. The atoms then move, by 2.6 amu^½ Å in mass-weighted distance, and give 0.74 eV to phonons, so the emission peaks at 1.76 eV. Of that relaxation, 0.30 eV is the correction for the cell's size, mostly for the ions' polarisation beyond it. The motion and its forces are only those within the cell. By the forces that set off that motion, the phonons' mean energy is 62 meV, and so the Huang–Rhys factor is 12. That makes the band 0.51 eV wide at half its height in the cold, and 0.55 eV at 300 K. The two states' parabolas cross 1.0 eV up, which is the classical barrier to capture without light. Any error in HSE06's gap passes into these energies.", "At a charge of +3 at least one starting structure didn't settle, or rearranged the whole cell, and is left out.", "These further numbers aren't settled. States at a charge of +3, +2, 0 and −1 aren't counted, since this method can't put a further, loosely held hole on the same footing as the trapped first one. If they are counted, then by r²SCAN's own states, at +3, +2, +1, 0, −1, −2 and −3, without the trapped one, (+3/+2) lies 0.54 eV above the valence-band top, (+2/0) lies 1.24 eV above the valence-band top, (0/−1) lies 1.32 eV above the valence-band top and (−1/−2) lies 1.57 eV above the valence-band top.", "At a charge of −2 the hole settles on Lu, whose 4f levels r²SCAN puts too high, so that charge's energy and levels aren't settled. Whether a charge more positive than −2 is stable isn't known, since that turns on an energy that this method can't give.", "These numbers aren't settled, and are only for information. With the Fermi level at the valence-band top, the formation energy came out at 8.42 eV or less at a charge of 0, 8.55 eV or less at −1 and 8.80 eV at −2. A bound isn't a run's energy, but that of the next charge with a weakly bound carrier added. A localised carrier's energy is from an orbital of the distorted cell without it, and moves with its band edge from r²SCAN to HSE06. Counted from the valence-band top, the runs put the level (−2/−3) at 2.47 eV.", "O₂ is taken as no richer than at 1000 K and 1 bar, and all else is at 0 K. With the Fermi level less than 1.21 eV below the conduction-band bottom its energy is below zero, so it would form until it had pushed the Fermi level back.", "The remaining notes are on the crystal's structure and ground state.", "The crystal lies 25 meV per atom above another structure of this formula, a measured one (COD 7712111) in space group P2/c.", "The ground state's band edges weren't searched for again with spin–orbit coupling, so its gap with that may be too wide."]}, "run_times": {"this_property": ["Our DFT code, r²SCAN single point (36 atoms, 24 k-points): 34 s on 4 vCPUs (AMD EPYC).", "Our DFT code, HSE06 single point with band energies (36 atoms, 18 k-points, bands at 3 k-points): 5.7 min on 16 vCPUs (AMD EPYC).", "Our DFT code, r²SCAN single point with band energies (36 atoms, 54 k-points, bands at 4 k-points): 16 s on 16 vCPUs (AMD EPYC).", "Our DFT code, r²SCAN DFPT Γ-point phonons, permittivity and Born charges with their ground state (36 atoms, 24 k-points, further k-points of its own for the field's response): 3.0 min on 16 vCPUs (AMD EPYC).", "pydefect, finite-size charge corrections, 43 runs: 1 to 4 s each on 4 vCPUs, summing to 1.7 min.", "Our DFT code, r²SCAN single point, 9 runs (72 atoms, 1 k-point): from 16 s to 3.1 min (spin-polarised) on 4 vCPUs (Intel Xeon), summing to 13 min.", "Our DFT code, r²SCAN single point with band energies (36 atoms, 54 k-points, bands at 12 k-points): 3.6 min on 4 vCPUs (Intel Xeon).", "Its runs, timed or not, include those on the perfect crystal, and any on an element, but not those behind its hull of competing phases."]}}